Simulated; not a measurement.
{"material": "A free film of cubic (fluorite, Fm-3m) CeO2 with (110) faces, 8 layers of cations thick, at its crystal's own lattice, with 1 × (O replaced by 2 Cl) on each face of the cell", "series": ["A free film of cubic (fluorite, Fm-3m) CeO2 with (110) faces, 8 layers of cations thick, at its crystal's own lattice, with both faces ended alike. What changes is the ending."], "method": "Plane-wave PAW DFT in VASP 6.6.1, with static nuclei and a 600 eV cutoff, on a neutral periodic film of Ce16O30Cl4 with 14 Å of vacuum and a dipole correction. It was cut from the crystal's r²SCAN+rVV10 structure (indexed on a cell of 5.427, 5.427 and 5.427 Å at 90.0°, 90.0° and 90.0°), with a face of 5.427 × 7.675 Å at 90.0°. Energies are on a 2×1 k-mesh that is shifted off Γ. Levels are on a 2×2 one with Γ, which can miss a band's edge, and so are HSE06's energies, as differences from r²SCAN+rVV10's. One-shot HSE06 is HSE06's energy and levels on r²SCAN+rVV10's orbitals, without self-consistency. There is no vibrational energy, substrate or electrode. The learned potential PET-MAD, with an electrostatic term of ours, relaxed 727 arrangements of a face on 2 cuts of the crystal, with the inside held, and then 46 whole films. With its steps, r²SCAN+rVV10 relaxed 1 structure. No larger cell was searched, and no other phase unless the film fell into it. Every atom was free, with no symmetry. The other functionals' values are single points on that structure and on its crystal's. By our own marks, a film keeps its phase if at most a twentieth of its middle layers' bonds break, as few are new, and as vectors they lie within 0.35 Å of the crystal's on average. A bond that moves by over 1.2 Å counts as broken.", "known_errors": ["We have no measured energy for this sort of ending.", "The crystals' ionisation energies in HSE06, one-shot or self-consistent, against 9 from photoemission on oxides and GaN: 7% off on average (our mark is 10%), and 3 are too large in size; the changes between them are 71% off (mark 50%), and 24 of 27 go the right way. This missed our marks.", "A search with twice the effort, from another seed, found a lower form, by over 0.02 J/m², in 3 of 34 films with an ending or moved ions that keep their phase. The largest gain was 0.09 J/m², or 8% of their mean surface energy.", "The records give the forms so found, but a film with no such start may have missed as much.", "In PBEsol, Quantum ESPRESSO's energies for each area differ from VASP's by 1.1% on average, in 82 of our bare films.", "On average over the 20 of our bare CeO2 films that had both, one-shot HSE06 differs from self-consistent HSE06 by 1.1% in the energy for each area, -0.05 eV (-0.7%) in the ionisation energy and +1.02 eV (+32.1%) in the gap."], "thickness_at_the_crystal's_density_nm": 1.53, "r²SCAN+rVV10_phase": "Of the 96 bonds that its middle has as cut, it has broken 0, and it has made 0 new. As vectors they lie 0.08 Å from the crystal's. The coordination there is 8.0. So it keeps its phase.", "energies": {"about": "The film's energy over that of its crystal and the gases, for the area of its two faces, so it's their mean. The cell takes up 4 HCl and gives off 2 H2O, as free molecules at 0 K.", "surface_energy_J_per_m2": {"r²SCAN+rVV10": 0.558, "r²SCAN": 0.408, "PBEsol": 0.411, "LDA": 0.521, "one-shot HSE06": 0.324, "spread_as_percent_of_the_main_value": 42}, "the_compound's_usual_phase": "cubic (fluorite, Fm-3m)", "the_film's_energy_over_that_phase's_crystal_and_the_gases_meV_per_cation": {"r²SCAN+rVV10": 181.4, "r²SCAN": 132.7, "PBEsol": 133.4, "LDA": 169.2, "one-shot HSE06": 105.3}, "coverage": "2.40 × (O replaced by 2 Cl) per nm²", "energy_of_the_change_from_the_bare_film_eV": {"for": "each (O replaced by 2 Cl)", "r²SCAN+rVV10": -2.278, "r²SCAN": -2.103, "PBEsol": -1.933, "LDA": -2.133, "one-shot HSE06": -2.179, "methods_agree_on_the_sign": "yes"}}, "r²SCAN+rVV10_stress": {"about": "The film's stress beyond its crystal's, as the mean of its two faces. It's positive where a face would shrink, and x is along the cell's first axis.", "surface_stress_N_per_m": {"xx": -1.2, "yy": 0.52, "xy": 0.1}}, "levels_eV": {"the_top's_vacuum_over_the_bottom's": {"r²SCAN+rVV10": 0.0, "r²SCAN": 0.0, "PBEsol": 0.0, "LDA": 0.0}, "about_the_edges": "Against the vacuum beside each face. The film's own edges are its last filled and first empty levels, wherever in the film they lie. The crystal's edges are those of the bulk, placed by the mean potential at the middle layers' cations, so they leave out surface states and confinement.", "the_film's_own_edges": {"r²SCAN+rVV10": {"top": {"ionisation_energy": 8.15, "electron_affinity": 6.45}, "bottom": {"ionisation_energy": 8.16, "electron_affinity": 6.45}, "gap": 1.71}, "one-shot HSE06": {"top": {"ionisation_energy": 8.74, "electron_affinity": 4.72}, "bottom": {"ionisation_energy": 8.74, "electron_affinity": 4.72}, "gap": 4.02}}, "the_crystal's_edges": {"r²SCAN+rVV10": {"top": {"ionisation_energy": 8.65, "electron_affinity": 6.47}, "bottom": {"ionisation_energy": 8.66, "electron_affinity": 6.47}, "gap": 2.18}, "one-shot HSE06": {"top": {"ionisation_energy": 9.19, "electron_affinity": 4.75}, "bottom": {"ionisation_energy": 9.19, "electron_affinity": 4.75}, "gap": 4.44}}, "change_in_the_crystal's_ionisation_energy_from_the_bare_film_as_the_faces'_mean": {"r²SCAN+rVV10": 3.14, "one-shot HSE06": 3.15, "methods_agree_on_the_sign": "yes"}}, "r²SCAN+rVV10_structure": {"about": "Coordinations are Hoppe's effective ones, with their weighted bond lengths. An anion's charge is Bader's, with its hydrogens'. A face's anions are those down to 1.2 Å under its outer layer of cations.", "space_group_within_0.05_A": "P-1", "its_cut_leaves_two_like_faces": true, "the_crystal": {"coordination": 8.0, "bond_A": 2.35, "bader_charge_e": 2.38, "anions": ["8 O on 4 cations at 2.35 Å, -1.19 e"]}, "layers_of_cations_from_the_top": {"coordination": [6.1, 7.7, 8.0, 8.0, 8.0, 8.0, 7.7, 6.1], "bond_A": [2.338, 2.352, 2.351, 2.349, 2.349, 2.351, 2.352, 2.338], "bader_charge_e": [2.33, 2.38, 2.39, 2.38, 2.38, 2.39, 2.38, 2.33]}, "spacings_between_them_A": [1.846, 1.944, 1.911, 1.925, 1.911, 1.944, 1.845], "their_changes_from_the_crystal's_percent": [-3.8, 1.3, -0.4, 0.3, -0.4, 1.3, -3.8], "each_face's_anions_and_any_foreign_ones_inside": {"top": ["1 Cl on 1 cation at 2.57 Å, -0.59 e", "1 Cl on 3 cations at 2.92 Å, -0.67 e", "3 O on 3 cations at 2.25 Å, -1.12 e"], "bottom": ["1 Cl on 1 cation at 2.57 Å, -0.59 e", "1 Cl on 3 cations at 2.92 Å, -0.67 e", "3 O on 3 cations at 2.25 Å, -1.12 e"]}, "cell_A": [[5.427, 0.0, 0.0], [0.0, 7.675, 0.0], [0.0, 0.0, 32.5]], "fractional_positions": {"Cl": "0.6191 0.2683 0.7843; 0.1793 0.9875 0.7326; 0.3203 0.7622 0.2675; 0.8807 0.4809 0.2157", "Ce": "0.5238 0.2637 0.7070; 0.5230 0.7356 0.7031; 0.0141 0.4987 0.6496; 0.9884 0.0014 0.6469; 0.5008 0.2504 0.5889; 0.5015 0.7495 0.5880; 0.9981 0.4989 0.5298; 0.0007 0.0007 0.5294; 0.4987 0.7489 0.4706; 0.5014 0.2507 0.4702; 0.9980 0.0001 0.4120; 0.9987 0.4992 0.4112; 0.5111 0.7482 0.3532; 0.4854 0.2509 0.3504; 0.9764 0.0140 0.2970; 0.9757 0.4859 0.2930", "O": "0.7655 0.5078 0.7046; 0.2882 0.5037 0.7036; 0.6870 0.9956 0.6967; 0.2588 0.2339 0.6504; 0.2638 0.7652 0.6497; 0.7630 0.2582 0.6465; 0.7637 0.7417 0.6450; 0.2528 0.5000 0.5906; 0.7460 0.0016 0.5890; 0.2446 0.9996 0.5877; 0.7490 0.4980 0.5868; 0.2511 0.2528 0.5300; 0.7501 0.7525 0.5298; 0.2504 0.7469 0.5294; 0.7506 0.2471 0.5290; 0.7488 0.5025 0.4710; 0.2491 0.0027 0.4706; 0.7494 0.9970 0.4702; 0.2484 0.4968 0.4700; 0.7505 0.2515 0.4132; 0.2549 0.7500 0.4123; 0.7534 0.7479 0.4110; 0.2467 0.2496 0.4094; 0.7358 0.0078 0.3551; 0.7365 0.4913 0.3535; 0.2357 0.9843 0.3504; 0.2408 0.5157 0.3496; 0.8125 0.7539 0.3034; 0.2112 0.2459 0.2964; 0.7340 0.2418 0.2955"}}, "run_times": ["a crystal's r²SCAN+rVV10 relaxation in VASP, with steps from PET-MAD (12 atoms): 352 s on 16 vCPUs (AMD EPYC).", "a search of the faces with the learned potential PET-MAD, 6 runs (48 to 50 atoms): 207 to 1,238 s each on 16 vCPUs (AMD EPYC, Intel Xeon).", "a film's r²SCAN+rVV10 relaxation in VASP, with steps from PET-MAD, 2 runs (48 to 50 atoms): 707 to 1,890 s each on 16 vCPUs (AMD EPYC, Intel Xeon).", "relaxations with the learned potential PET-MAD, 3 runs (48 to 50 atoms): 34 to 80 s each on 8 vCPUs (AMD EPYC, Intel Xeon).", "a film's single points in VASP, in r²SCAN+rVV10, r²SCAN, PBEsol and the LDA, with Bader's charges by critic2, 2 runs (48 to 50 atoms): 1,208 to 1,458 s each on 16 vCPUs (AMD EPYC).", "a film's one-shot HSE06 single point in VASP, after one in r²SCAN+rVV10, 2 runs (48 to 50 atoms): 987 to 1,201 s each on 16 vCPUs (AMD EPYC).", "a crystal's single points in VASP, in r²SCAN+rVV10, r²SCAN, PBEsol and the LDA, with Bader's charges by critic2 (12 atoms): 156 s on 8 vCPUs (AMD EPYC).", "a crystal's one-shot HSE06 single point in VASP, after one in r²SCAN+rVV10, 2 runs (12 atoms): 147 to 158 s each on 8 vCPUs (AMD EPYC).", "a crystal's single points in VASP, in r²SCAN+rVV10, r²SCAN, PBEsol and the LDA, with Bader's charges by critic2 (12 atoms): 230 s on 16 vCPUs (AMD EPYC).", "a film's HSE06 single point in VASP, after one in r²SCAN+rVV10 (48 atoms): 6,214 s on 32 vCPUs (Intel Xeon).", "a crystal's HSE06 single point in VASP, after one in r²SCAN+rVV10 (12 atoms): 1,293 s on 16 vCPUs (AMD EPYC).", "a molecule's r²SCAN+rVV10 relaxation in VASP, and its single points in the other functionals, 2 runs (2 to 3 atoms): 239 to 457 s each on 16 vCPUs (AMD EPYC)."]}